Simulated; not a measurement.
{"formula": "Sr2Pt3Zn6", "space_group": "P-62m", "property": "relaxed structure and formation energy", "method": {"name": "r²SCAN", "program": "our DFT code", "known_error": "On alloys and other crystals with few anions or none in our tests, it missed measured formation enthalpies by 0.05 eV per atom and volumes by 1.5% on average. Its competing phases and elements may have used any of our builds. Put on one zero, their energies agreed within 0.13 meV per atom in nine of ten, but about one magnetic run in fifty ended in another state."}, "notes": ["A learned potential took the relaxation's first steps, and DFT finished it. No distortion of lower symmetry was looked for, except any that an order of spins or orbitals brings, so the crystal may be unstable against one.", "The values with spin–orbit coupling rest on a further run, with no atom moved. All the others leave it out. In our tests on six compounds, our DFT code and VASP differed by 0.01 eV per atom on average in the coupling's effect on the formation energy.", "The hull is built from a list of measured and predicted phases of these elements, in the same method. Most of those were relaxed by a learned potential and then loosely by DFT, which in a few left the potential's cell as it was.", "In our tests the cohesive energies of 22 transition metals missed by 0.4 eV per atom on average, and a compound carries its elements' errors in proportion.", "The states at the Fermi level are averaged over about 0.1 eV.", "A label such as Zn1 counts that element's sites, in the structure's order.", "The formation energy is relative to fcc Sr (ferromagnetic in r²SCAN, unlike the real metal; the moments lower that metal by about 8 meV per Sr atom), fcc Pt and hcp Zn.", "Our list of phases has no other structure of this formula, so none was compared."], "structure": {"cell": {"a": 7.73, "c": 4.178}, "sites": [["Sr", "2c", "1/3", "2/3", 0], ["Pt", "3g", 0.3744, 0, 0.5], ["Zn", "3f", 0.189, 0, 0], ["Zn", "3g", 0.712, 0, 0.5]], "relaxed_in": "r²SCAN", "before_relaxation": {"source": "a calculated one from the Alexandria database", "space_group": "P-62m", "cell": {"a": 7.784, "c": 4.265}, "sites": [["Sr", "2c", "1/3", "2/3", 0], ["Pt", "3g", 0.375, 0, 0.5], ["Zn", "3f", 0.1912, 0, 0], ["Zn", "3g", 0.7134, 0, 0.5]]}}, "values": {"formation_energy_eV_per_atom": -0.562, "energy_above_hull_meV_per_atom": 71, "cohesive_energy_eV_per_atom": 3.24, "band_gap_eV": 0.0, "states_at_fermi_level_per_eV_per_atom": 0.34, "unenhanced_sommerfeld_coefficient_mJ_per_K2_per_mol_of_atoms": 0.8, "density_g_per_cm3": 8.85, "volume_Å3_per_atom": 19.65, "magnetic_order": "none", "formation_energy_with_spin_orbit_eV_per_atom": -0.538, "band_gap_with_spin_orbit_eV": 0.0, "states_at_fermi_level_with_spin_orbit_per_eV_per_atom": 0.32, "dimensions_of_bonding": 3, "is_polar": false, "nearest_neighbours_Å": {"Pt–Zn": 2.53, "Zn–Zn": 2.53, "Sr–Pt": 3.21}, "neighbours": {"Sr": "6 Pt at 3.21 Å and 9 Zn (3 at 3.28 and 6 at 3.47 Å)", "Pt": "5 Zn (2 at 2.53, 1 at 2.61 and 2 at 2.62 Å) and 4 Sr at 3.21 Å", "Zn1": "6 Zn (2 at 2.53 and 4 at 2.86 Å), 2 Pt at 2.53 Å and 2 Sr at 3.28 Å", "Zn2": "3 Pt (1 at 2.61 and 2 at 2.62 Å), 4 Zn at 2.86 Å and 4 Sr at 3.47 Å"}, "lowest_mixture_of_other_formulas": [{"formula": "SrPt2Zn4", "space_group": "P4_2/mnm", "share_of_atoms": 0.636, "formation_energy_eV_per_atom": -0.633, "structure_is_by_analogy": true}, {"formula": "SrPtZn2", "space_group": "Pnma", "share_of_atoms": 0.364, "formation_energy_eV_per_atom": -0.632, "structure_is_by_analogy": true}], "energy_above_that_mixture_meV_per_atom": 71}, "notes_on_the_results": {"notes": ["No lower state came from starting with parallel spins."]}, "run_times": {"relaxation_and_ground_state": ["The learned potential PET-MAD, first guess at the structure, which DFT may not use (11 atoms): 15 s on 4 vCPUs (AMD EPYC).", "Our DFT code, r²SCAN single point, 5 runs (11 atoms): from 12 s (225 k-points, light settings) to 29 s (588 k-points) on 4 vCPUs (AMD EPYC), summing to 97 s.", "Our DFT code, r²SCAN relaxation, 2 runs (11 atoms): 11 s (225 k-points, 5 steps) and 15 s (588 k-points, 4 steps) on 16 vCPUs (AMD EPYC).", "Our DFT code, r²SCAN single point with band energies (11 atoms, 250 k-points, bands at 120 k-points): 18 s on 16 vCPUs (AMD EPYC).", "Our DFT code, r²SCAN single point with density of states (11 atoms, 112 k-points, 896-point k-mesh for the density of states): 25 s on 4 vCPUs (AMD EPYC).", "Our DFT code, r²SCAN+SOC single point with density of states (11 atoms, 112 k-points, 896-point k-mesh for the density of states): 31 s on 16 vCPUs (AMD EPYC).", "Together these used 29 vCPU-minutes."]}}